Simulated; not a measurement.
{"formula": "Ni3CoSe8", "space_group": "C2/m", "property": "plasma frequency and Fermi velocity", "method": {"name": "r²SCAN+rVV10", "program": "The DFT code and BoltzTraP2 26.3.1", "known_error": "In our tests on 28 metals, its plasma frequencies missed the measured ones by 13% in the median and were mostly too high, most of all in the magnets Fe and FeSn, at 1.7 and 2.6 times the measured."}, "notes": ["BoltzTraP2 interpolated the bands from 1961 irreducible k-points. The sums over the Fermi surface are at 300 K, without spin–orbit coupling. The plasma frequency is Drude's, unscreened. All electrons are taken to have one mean free path λ, which isn't calculated. Correlations that make electrons heavier are left out."], "structure": {"cell": {"a": 12.252, "b": 7.072, "c": 5.007, "beta": 90.22}, "sites": [["Ni", "2a", 0, 0, 0], ["Ni", "4e", 0.25, 0.25, 0], ["Co", "2b", 0, 0.5, 0], ["Se", "4i", 0.1671, 0, 0.2362], ["Se", "4i", 0.3349, 0, 0.7567], ["Se", "8j", 0.0819, 0.253, 0.7566]], "relaxed_in": "r²SCAN+rVV10", "starting_structure": "a calculated one from the Alexandria database"}, "values": {"plasma_frequency_eV": 3.16, "rms_fermi_velocity_1e5_m_per_s": 5.03, "resistivity_times_mean_free_path_1e-16_ohm_m2": 27.7, "lowest_plasma_frequency_eV": 2.82, "highest_plasma_frequency_eV": 3.34, "resistivity_times_mean_free_path_along_best_axis_1e-16_ohm_m2": 26.6, "resistivity_times_mean_free_path_along_worst_axis_1e-16_ohm_m2": 29.9}, "ground_state": {"method": "r²SCAN+rVV10", "program": "dft", "energy_above_hull_meV_per_atom": 1, "magnetic_order": "none"}, "notes_on_the_results": {"notes": ["The plasma frequency is 3.34 eV at 2° from the normal to the bc plane, 3.30 along b and 2.82 at 2° from c, with a root mean square of 3.16. On their own k-mesh, these sums have 0.27 states per eV and atom at the Fermi level.", "The resistivity times λ is 26.6 × 10⁻¹⁶ Ω m² at 3° from the normal to the bc plane, 26.9 along b and 29.9 at 3° from c, with a harmonic mean of 27.7.", "The remaining notes are on the crystal's structure and ground state.", "The crystal's structure is within 0.1 Å of space group P-3m1."]}, "run_times": {"this_property": ["r²SCAN+rVV10 single point with band energies, 8 runs (12 atoms, 192 k-points): from 12 s (bands at 105 k-points) to 88 s (bands at 980 k-points) on 16 vCPUs, summing to 4.5 min.", "BoltzTraP2, band interpolation and Boltzmann transport, 4 runs (12 atoms, 5 bands): from 4 s (105 irreducible k-points) to 14 s (1,961 irreducible k-points) on 4 vCPUs (AMD EPYC), summing to 26 s.", "Together these used 74 vCPU-minutes."]}}